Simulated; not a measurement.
{"formula": "Sc4PdZn2Ga", "space_group": "R-3m", "property": "plasma frequency and Fermi velocity", "method": {"name": "r²SCAN", "program": "The DFT code and BoltzTraP2 26.3.1", "known_error": "In our tests on 28 metals, its plasma frequencies missed the measured ones by 13% in the median and were mostly too high, most of all in the magnets Fe and FeSn, at 1.7 and 2.6 times the measured."}, "notes": ["BoltzTraP2 interpolated the bands from 396 irreducible k-points. The sums over the Fermi surface are at 300 K, without spin–orbit coupling. The plasma frequency is Drude's, unscreened. All electrons are taken to have one mean free path λ, which isn't calculated. Correlations that make electrons heavier are left out."], "values": {"plasma_frequency_eV": 3.8, "rms_fermi_velocity_1e5_m_per_s": 4.2, "resistivity_times_mean_free_path_1e-16_ohm_m2": 15.6, "lowest_plasma_frequency_eV": 3.79, "highest_plasma_frequency_eV": 3.8, "resistivity_times_mean_free_path_along_best_axis_1e-16_ohm_m2": 15.5, "resistivity_times_mean_free_path_along_worst_axis_1e-16_ohm_m2": 15.8}, "structure": {"cell": {"a": 4.701, "c": 22.991}, "sites": [["Sc", "6c", 0, 0, 0.124], ["Sc", "6c", 0, 0, 0.3741], ["Pd", "3a", 0, 0, 0], ["Zn", "6c", 0, 0, 0.25], ["Ga", "3b", 0, 0, 0.5]], "relaxed_in": "r²SCAN", "starting_structure": "a calculated one from the Alexandria database"}, "ground_state": {"method": "r²SCAN", "program": "dft", "energy_above_hull_meV_per_atom": 5, "magnetic_order": "none"}, "notes_on_the_results": {"notes": ["The plasma frequency is 3.80 eV in the ab plane and 3.79 along c, with a root mean square of 3.80. On their own k-mesh, these sums have 0.57 states per eV and atom at the Fermi level.", "The resistivity times λ is 15.5 × 10⁻¹⁶ Ω m² in the ab plane and 15.8 along c, with a harmonic mean of 15.6."]}, "run_times": {"this_property": ["r²SCAN single point with band energies, 2 runs (8 atoms, 338 k-points): 14 s (bands at 144 k-points) and 15 s (bands at 58 k-points) on 4 vCPUs (AMD EPYC).", "r²SCAN single point with band energies, 3 runs (8 atoms, 338 k-points): from 11 s to 13 s (both of those: bands at 320 k-points) on 16 vCPUs (AMD EPYC), summing to 37 s.", "BoltzTraP2, band interpolation and Boltzmann transport, 3 runs (8 atoms, 6 bands): from 5 s (58 irreducible k-points) to 7 s (396 irreducible k-points) on 4 vCPUs (AMD EPYC), summing to 18 s.", "Together these used 13 vCPU-minutes."]}}